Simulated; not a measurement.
{"formula": "Na8SnSb4", "space_group": "Fd-3m", "property": "large polarons", "method": {"name": "r²SCAN+rVV10, by Fröhlich's model and Feynman's solution of it, from the band masses, the Born charges and the vibrations at Γ, with the response to a field in r²SCAN", "program": "dft", "known_error": "In our tests on six simple semiconductors and halides, the electrons' coupling lay within 20% of the value that follows from measurements in five (listed by Devreese, arXiv:cond-mat/0004497) and was half of it in CuCl (whose measured phonon we took from memory), and holes, edges of d or f bands and compounds of Pb, Bi or Po weren't tested."}, "notes": ["Spin–orbit coupling is left out. Where an edge is made of the levels of Sn or Sb, other than s levels, it can change that carrier's mass severalfold, and the other values change with the mass.", "Masses are in electron masses, at the polar phonons' energy from each band edge, and α is the Fröhlich coupling. The model leaves out short-range forces, which can trap a carrier whatever its α.", "Here k is in the reciprocal vectors of the cell that is given.", "The remaining notes are on the crystal's structure and ground state.", "With spin–orbit coupling a gap in r²SCAN+rVV10 is usually too narrow, so it needn't be nearer the real one than the gap without."], "caution": "Some of these results are doubtful; see the notes after them.", "values": {"electron_frohlich_coupling": 0.551, "electron_polaron_binding_meV": 12, "electron_polaron_mass_m_e": 0.21, "hole_frohlich_coupling": 1.58, "hole_polaron_binding_meV": 34, "hole_polaron_mass_m_e": 2.2, "mean_longitudinal_polar_phonon_meV": 21}, "structure": {"origin_choice": 2, "cell": {"a": 14.717}, "sites": [["Na", "16c", 0, 0, 0], ["Na", "48f", 0.3963, 0.125, 0.125], ["Sn", "8a", 0.125, 0.125, 0.125], ["Sb", "32e", 0.2366, 0.2366, 0.2366]], "relaxed_in": "r²SCAN+rVV10", "starting_structure": "a measured one from the Crystallography Open Database"}, "ground_state": {"method": "r²SCAN+rVV10", "program": "dft", "energy_above_hull_meV_per_atom": 0, "magnetic_order": "none"}, "notes_on_the_results": {"notes": ["ε∞ is 6.98 and ε₀ is 10.7, and 1/ε∞ − 1/ε₀, as a mean over directions, is 0.0499. The longitudinal polar modes that screen most lie between 14 and 25 meV.", "Electrons, at Γ: the conductivity mass is 0.19, and α uses ⟨√m⟩² = 0.19. Summed over the polar modes, α is 0.55, and with a mean phonon of 21 meV the length √(ħ/2mω) is 31.3 Å. The polaron is bound by 11.7 meV, and its mass is 0.21.", "Holes, at a point near k = (0.31, 0.31, 0): the conductivity mass is 1.5, and α uses ⟨√m⟩² = 1.5. Summed over the polar modes, α is 1.58, and with a mean phonon of 21 meV the length √(ħ/2mω) is 10.9 Å. The polaron is bound by 33.9 meV, and its mass is 2.2. With the band's anisotropy, the coupling adds to the polaron's mass, to first order, as α = 2.09 would in a round band. By direction and band, the masses run from about 0.55 to 3.2 or more, so one mass stands for them only roughly. The band is no ellipsoid, and by a rough estimate its warping could change the polaron's mass by a tenth to a fifth. At Γ the valence bands are within 0.03 eV of this edge, which a parabola with that conductivity mass wouldn't be, so the holes' values are rough.", "Each band within 0.12 eV of an edge is calculated out to 0.4 Å⁻¹ from it, and interpolated smoothly between the calculated directions. The conductivity mass is from the carriers' mean squared speed in those bands, by Boltzmann's weights. Their kT is set to two fifths of the phonons' energy, so that a parabolic band's current would be carried at that energy.", "For the coupling and the range of masses, a band is taken as a parabola in each direction, which understates α and the polaron's mass where it flattens further out. Where it doesn't reach the phonons' energy, the parabola is fitted where it comes nearest to that, and is rough. In the coupling, a split-off band counts by its Boltzmann factor at 300 K, or is left out if it's over 0.04 eV away and flat in some direction. A polaron's mass is the conductivity mass times the factor that Feynman's whole solution gives for the ellipsoid that best fits its band.", "With so narrow a calculated gap, ε∞ and a light band's mass can be far off, and the polarons' values with them.", "The remaining notes are on the crystal's structure and ground state.", "The ground state's band edges weren't searched for again with spin–orbit coupling, so its gap with that may be too wide.", "In r²SCAN+rVV10, a gap as narrow as this crystal's is often half the real one, or less."]}, "run_times": {"this_property": ["r²SCAN+rVV10 finite-difference Γ-point phonons with their ground state (26 atoms, 4×4×4 k-mesh): 5.6 min on 16 vCPUs (Intel Xeon).", "r²SCAN DFPT permittivity and Born charges with their ground state (26 atoms, 4×4×4 k-mesh, further k-points of its own for the field's response): 68 s on 16 vCPUs (AMD EPYC).", "r²SCAN+rVV10 single point with band energies, 2 runs (26 atoms, 3×3×3 k-mesh): 36 s (bands at 49 k-points) and 62 s (bands at 106 k-points) on 16 vCPUs (Intel Xeon).", "r²SCAN+rVV10 single point with band energies (26 atoms, 3×3×3 k-mesh, bands at 1 k-point): 30 s on 4 vCPUs (Intel Xeon).", "r²SCAN+rVV10 single point with band energies (26 atoms, 3×3×3 k-mesh, bands at 169 k-points): 54 s on 16 vCPUs (Intel Xeon).", "Together these used 2.5 vCPU-hours."]}}